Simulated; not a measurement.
{"formula": "FrFeVF6", "space_group": "Imma", "property": "effective masses", "method": {"name": "r²SCAN+U without spin–orbit coupling or phonons, as the bare bands' conductivity masses, averaged over each edge's carriers at 300 K", "program": "The DFT code and BoltzTraP2 26.3.1"}, "notes": ["A carrier's mass is the harmonic mean over directions.", "The distance to the next band is the least at one k-point, among the states within 0.1 eV of the edge.", "The moments are held in their order, which a real crystal may have lost at 300 K. Another order, even of nearly the same energy, can halve or double a heavy mass.", "Values are capped at 50 mₑ. A heavier mass is only rough, and the interpolation's noise can make it far too light.", "These masses can depend strongly on the U, and with the same U two codes differed by a quarter in one of our tests. Real carriers in such a crystal may hop as small polarons, which are left out.", "The remaining notes are on the crystal's structure and ground state.", "Nearly all the compounds of Fr from which the hull is built are copies of like elements' compounds, so a missing competing phase is likelier than usual.", "In our tests on five chlorides and bromides, the gap in r²SCAN with a U was up to 1.5 eV too narrow. We have tested no fluoride, whose gap may be several eV too narrow.", "r²SCAN+U can choose the wrong magnetic order, or give one to a crystal that really has none."], "caution": "Some of these results are doubtful; see the notes after them.", "structure": {"cell": {"a": 7.337, "b": 7.59, "c": 10.564}, "sites": [["Fr", "4e", 0, 0.25, 0.628], ["Fe", "4c", 0.25, 0.25, 0.25], ["V", "4a", 0, 0, 0], ["F", "4e", 0, 0.25, 0.3245], ["F", "4e", 0, 0.25, 0.9411], ["F", "16j", 0.186, 0.045, 0.123]], "relaxed_in": "r²SCAN+U (U = 2.5 eV on Fe and 1 eV on V)", "starting_structure": "a guess, made by putting other elements into another crystal's structure, with its cell estimated from like compounds, by learned potentials and a fit to DFT's volumes"}, "values": {"electron_mass_mₑ": "over 50", "electron_masses_by_direction_mₑ": {"along c": "over 50", "along b": "over 50", "along a": "over 50"}, "electron_density_of_states_mass_mₑ": 36, "effective_density_of_conduction_states_at_300_K_per_cm3": 5.5e+21, "distance_to_the_next_conduction_band_of_its_spin_eV": 0.0, "hole_mass_mₑ": "over 50", "hole_masses_by_direction_mₑ": {"along b": "over 50", "along c": "over 50", "along a": "over 50"}, "hole_density_of_states_mass_mₑ": 33, "effective_density_of_valence_states_at_300_K_per_cm3": 4.7e+21, "distance_to_the_next_valence_band_of_its_spin_eV": 0.0}, "ground_state": {"method": "r²SCAN+U", "program": "dft", "energy_above_hull_meV_per_atom": 0, "magnetic_order": "antiferromagnetic"}, "notes_on_the_results": {"notes": ["Electrons: 900 mₑ along c, 2500 along b and 4800 along a, with a harmonic mean of 1700. Their density-of-states mass, with all bands and valleys, is 36.4 mₑ. At the edge's own wavevector, the next band of its spin lies 0.01 eV higher. Among the states within 0.1 eV of the edge, that vertical distance falls to zero.", "Holes: 510 mₑ along b, 680 along c and 1900 along a, with a harmonic mean of 760. Their density-of-states mass, with all bands and valleys, is 32.6 mₑ. At the edge's own wavevector, the next band of its spin lies 0.01 eV lower. Among the states within 0.1 eV of the edge, that vertical distance falls to zero.", "The gap of these bands, 1.37 eV, is well under HSE06's, 2.36, but HSE06 can overstate the gaps of such compounds, so either may be the nearer.", "The magnetic cell is twice as large as the crystal's primitive cell. That folds the bands, so the next band can be the same one, brought from another wavevector.", "A check of the slopes at some points suggests that the interpolation makes the electrons about 7% too light."], "on_the_method": {"known_error": "We have no test on magnets or on bands as narrow as its electrons' and holes', whose masses depend strongly on the functional and the U, and whose real carriers often hop as small polarons."}}, "run_times": {"this_property": ["r²SCAN+U single point with band energies, 5 runs (36 atoms, 64 k-points, spin-polarised): from 2.9 min (bands at 26 k-points) to 24 min (bands at 320 k-points) on 16 vCPUs (Intel Xeon), summing to 54 min.", "BoltzTraP2, band interpolation and Boltzmann transport (36 atoms, 8 bands, 26 irreducible k-points): 3 s on 4 vCPUs (AMD EPYC).", "Together these used 14 vCPU-hours."]}}